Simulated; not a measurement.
{"formula": "YSc3O6", "space_group": "Ia-3", "property": "point defect", "of": {"defect": "Cl on O's site"}, "method": {"name": "r²SCAN supercell at one k-point, searched from several starting structures in PBEsol, relaxed in VASP, given its energies by single points in our DFT code, corrected for its size, and set against HSE06's band edges, with VASP's changes of energy in a larger supercell of 160 atoms", "program": "VASP 6.6.1 for the supercells' structures, with our DFT code for their energies, our DFT code for the band edges and the permittivity, and pydefect 0.10.1 for the correction", "known_error": "Twenty donors' levels were 0.15 eV from measured ones on average, but the seven deeper than 0.1 eV were 0.4 off and the worst 1.4; formation energies were 0.5 eV off for Schottky and Frenkel pairs, nearly all in halides, and a like calculation of neutral oxygen vacancies was 0.8 eV off; those tests had no larger supercell. All those tests but the oxygen vacancies' had VASP's energies for the supercells, and not our DFT code's. The cells weren't relaxed again in our DFT code, which would usually change the energies only slightly."}, "notes": ["The remaining notes are on the crystal's structure and ground state.", "The gap in r²SCAN is typically 20 to 30% too narrow, by our tests."], "caution": "Some of these results are doubtful; see the notes after them.", "structure": {"cell": {"a": 10.032}, "sites": [["Y", "8a", 0, 0, 0], ["Sc", "24d", 0.2804, 0, 0.25], ["O", "48e", 0.1022, 0.1484, 0.6318]], "relaxed_in": "r²SCAN", "starting_structure": "an ordered model of a disordered alloy, made by putting other elements into a structure from the Materials Project or the Crystallography Open Database and relaxing it with the learned potential PET-OMat"}, "values": {"host_band_gap_eV": 5.41, "stable_charges": [1, 0], "further_charges_may_be_stable": true, "transition_levels": [{"charges": "+1/0", "above_valence_band_eV": null, "below_conduction_band_eV": null}], "formation_energy_with_fermi_level_at_valence_band_top_eV": {"+1": -2.3, "0": null}, "formation_energy_with_fermi_level_in_mid_gap_eV": 0.4, "growth_for_these_energies": {"favours_the_defect": "most", "chemical_potentials_from_elements_at_0_K_eV": {"Cl": -3.85, "O": -6.43}, "in_equilibrium_with": ["the phases into which the crystal would decompose, in its place", "elemental Sc", "solid Y₃ScO₆ (structure by analogy)", "solid YOCl from the Materials Project"]}, "unpaired_electrons": {"+1": 0, "0": 1}}, "ground_state": {"method": "r²SCAN", "program": "our DFT code", "energy_above_hull_meV_per_atom": 33, "magnetic_order": "none"}, "notes_on_the_results": {"notes": ["Charges from +1 to −1 were calculated, in a supercell of 80 atoms whose images lie 10.0 Å apart. There, at one mean-value k-point, away from Γ, VASP relaxed 14 defect structures with PBEsol, and then, with r²SCAN, the best at each charge that the defect held. A relaxation stops, often at its first step in the second functional, once it is predicted to gain under 4 meV more in the first or 8 meV in the second, and that gain is counted. One that runs out of steps may have up to 50 meV left. The size correction (after Kumagai and Oba) uses a static permittivity of 17.1.", "Aligned by the mean electrostatic potential, HSE06's valence-band top lies 0.69 eV below r²SCAN's, and its conduction-band bottom 0.54 eV above r²SCAN's, whose gap is 4.19 eV with the supercell's settings. Unless it is said below, a deep level stays put while those edges move, so its depth changes by that edge's shift.", "The formation energies and levels are from single points in our DFT code with r²SCAN, at the same k-point, on the structures that VASP relaxed: the perfect cell's and the defect's at a charge of +1, and also as the trapped electron distorts it. The elements' energies are our DFT code's too, as the chemical potentials are. The structures, the spins, the orbitals that decide which states count, the changes in the larger supercell and the relaxation that follows a capture are VASP's. So are r²SCAN's own gap and band edges above.", "With r²SCAN, VASP also relaxed the states that are stable or nearly so in a larger supercell, of 160 atoms whose images lie 14.2 Å apart, and corrected them likewise. That changed their energies by −0.01 eV at +1 and −0.02 eV at 0 with the electron trapped. The results include those changes, while the structures, the relaxation that follows a capture and any other state's energy are the first cell's. Counting from the valence-band top, the first cell alone gave (+1/0) at 4.78 eV. Not all of that is settled.", "It isn't known whether the defect can turn negative.", "At a charge of +1, it has 3 Sc at 2.36 to 2.64 Å, 1 Y at 2.56 Å and 4 O at 2.72 to 2.87 Å, where O had 3 Sc at 2.08 to 2.24 Å, 1 Y at 2.24 Å and 4 O at 2.71 to 2.89 Å, and lies 0.3 Å off the site. At a charge of 0 the defect has the localised electron. 46% of its orbital is on one Sc, with 21% in all on two more Sc and 9% on one Y nearby. The first Sc's 5 bonds to O, of 1.99 to 2.29 Å, lengthen by between 0.02 and 0.20 Å, and its bond to Cl, of 2.42 Å, lengthens by 0.06 Å.", "These energies put the crystal 33 meV per atom above its competing phases of other formulas, so it is taken as level with them, which narrows the chemical potentials' range or fixes them.", "The following capture's numbers are only for information, and aren't settled, since the energy of one of its two charges isn't. At a charge of 0 the defect can capture a hole from the valence-band top, which frees 4.78 eV. The atoms then move, by 2.2 amu^½ Å in mass-weighted distance, and give 1.05 eV to phonons, so the emission peaks at 3.73 eV. Of that relaxation, 0.29 eV is the correction for the cell's size, mostly for the ions' polarisation beyond it. The motion and its forces are only those within the cell. By the forces that set off that motion, the phonons' mean energy is 59 meV, and so the Huang–Rhys factor is 18. That makes the band 0.59 eV wide at half its height in the cold, and 0.65 eV at 300 K. The two states' parabolas cross 3.3 eV up, which is the classical barrier to capture without light. Any error in HSE06's gap passes into these energies.", "At a charge of −1 the extra electrons spread widely from each of the search's usual starting structures that settled in PBEsol, whose conduction band lies too low. So four distorted starting structures were relaxed again at a k-point where that band lies 0.56 eV higher. None gave a settled structure with those electrons localised in the gap. A DX centre isn't ruled out.", "At a charge of 0 the electron is loosely trapped. In our tests such ones came out up to 1.1 eV deeper than in HSE06, so that charge's energy and levels aren't settled.", "These numbers aren't settled, and are only for information. With the Fermi level at the valence-band top, the formation energy came out at 2.47 eV at a charge of 0. A localised carrier's energy is from an orbital of the distorted cell without it, and moves with its band edge from r²SCAN to HSE06. Counted from the valence-band top, the runs put the level (+1/0) at 4.78 eV.", "Cl₂ and O₂ are taken as no richer than at 1000 K and 1 bar, and all else is at 0 K. With the Fermi level less than 2.30 eV above the valence-band top its energy is below zero, so it would form until it had pushed the Fermi level back. The supercell's shape and volume were held, and the strain around this Cl reaches its images, so the formation energies may be too high or too low.", "Only the nearest neighbours are listed, so longer bonds may be left out. HSE06 often makes so wide a gap too narrow, by a few tenths of an eV or, in the widest, by over 2 eV, so levels may lie further from one edge or both than is given, and one just inside the true gap may be missed. The edges' error also passes into the formation energies of charged states, and of those with a shallow or localised carrier."]}, "run_times": {"this_property": ["Our DFT code, r²SCAN single point (40 atoms, 3×3×3 k-mesh): 6 s on 16 vCPUs (AMD EPYC).", "Our DFT code, r²SCAN single point, 3 runs (80 atoms, 1 k-point): from 20 s (charged cell) to 41 s on 4 vCPUs (Intel Xeon), summing to 83 s.", "Our DFT code, HSE06 single point with band energies (40 atoms, 3×3×3 k-mesh, bands at 4 k-points): 2.9 min on 16 vCPUs (AMD EPYC).", "Our DFT code, r²SCAN single point with band energies, 2 runs (40 atoms, 32 k-points): 40 s (bands at 4 k-points) and 61 s (bands at 12 k-points) on 4 vCPUs (Intel Xeon).", "Our DFT code, r²SCAN DFPT Γ-point phonons, permittivity and Born charges with their ground state (40 atoms, 3×3×3 k-mesh, further k-points of its own for the field's response): 1.7 min on 16 vCPUs (AMD EPYC).", "pydefect, finite-size charge corrections, 20 runs: 2 to 3 s each on 4 vCPUs, summing to 54 s.", "Its runs, timed or not, include those on the perfect crystal, and any on an element, but not those behind its hull of competing phases."]}}